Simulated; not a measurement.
{"title": "Zn in place of Al, by its depth in AlAs(110)", "sort": "surface segregation", "process": "epitaxy on AlAs from the vapour, or its doping, pretreatment or contamination", "equation": "Zn (deep) + Al (shallow) → Zn (shallow) + Al (deep)", "surface": "AlAs(110): unreconstructed, and the face of cleavage rather than the usual one of growth. It is clean.", "series": [{"series": "surface segregation, as the crystal changes (dopant: Zn; its sublattice: cation sites; face: (110); cover: none)", "what_changes": "the crystal", "here": "AlAs"}, {"series": "surface segregation, as the dopant changes (its sublattice: cation sites; crystal: AlAs; face: (110); cover: none)", "what_changes": "the dopant", "here": "Zn"}, {"series": "surface segregation, as the face changes (dopant: Zn; its sublattice: cation sites; crystal: AlAs; cover: none)", "what_changes": "the face", "here": "(110)"}], "method": {"slab": "The slab has 9 atomic layers, and was built at the bulk's r²SCAN+rVV10 lattice constants. Its lowest layer is held, as is the underside's ending of H. The top's reconstruction and cover were chosen, and weren't tested against others. The dopant was relaxed from the lattice's sites. No other form, such as an interstitial, was searched for. For this record DFT relaxed all but the 24 held atoms of the slab's 120 (Al₅₃ZnAs₅₄H₁₂), in a periodic cell of 12.02 by 11.33 Å at 90° (1.36 nm²) that is 30 Å high.", "dft": "Plane-wave PAW DFT in our DFT code, with a cutoff of 510 eV (around which the plane waves fade out), a 2×2 mesh of k-points shifted from Γ by 0.5 and 0.5 of a step, Gaussian smearing of 0.02 eV and a dipole correction. Structures were converged on r²SCAN+rVV10's own forces, to 0.03 eV/Å unless a doubt says otherwise, by our optimiser, in which a learned potential only chooses the next point. Each energy is then a single point with a search for lower electronic states, magnetic ones included. The values in HSE06-D3(BJ), rev-vdW-DF2 and RPBE are such single points on r²SCAN+rVV10's structures, and not those methods' own minima or saddles. RPBE has no dispersion term, so can put a state that dispersion binds, as it does a large adsorbed molecule, far too high.", "search": "Each slab was relaxed by DFT from the built lattice, with no search for rebuilt forms, so a lower form may exist."}, "known_errors": ["This sort of step missed our check against measurements. Against 6 measured segregation enthalpies on Si(001) and Ge(001), r²SCAN+rVV10 was off by 0.29 eV on average (53% of their mean size), and too low in 4. On the same structures the error was 0.30 eV (53%) in HSE06-D3(BJ), 0.26 eV (47%) in rev-vdW-DF2, 0.28 eV (51%) in RPBE. Of 9 differences over 0.3 eV between those cases, r²SCAN+rVV10 had the right sign in 8, and was off by 0.39 eV (72%) on average. The references are all one laboratory's, from growth that may not have reached equilibrium, and no compound was checked.", "On our structures, mostly of non-metals, VASP's single points repeated 133 of r²SCAN+rVV10's barriers to 0.008 eV on average (1% of their mean size), and 159 reaction energies to 0.012 eV (1%). A finer k-mesh moved such values by under 0.01 eV on average (under 1%), and by 0.17 eV at most.", "Segregation energies can depend more on the k-mesh than that average, where the dopant gives a carrier. A dopant can also give its carrier to the surface's own states, and its energy then needn't have levelled off by the deep reference's layer.", "Energies are electronic ones, extrapolated to no smearing, with no zero-point, thermal or entropy terms and no spin–orbit coupling. They hold for this slab and coverage, and the slab's size wasn't varied for this case."], "doubts": ["Some of these results are doubtful; see the notes after them."], "values": [{"quantity": "segregation energy to the top atomic layer", "definition": "The neutral slab's energy with the Zn atom there, less that with it in the sixth atomic layer, so it's negative where the shallower site is favoured. There is one Zn atom to 136 Å² of the face, so neither state is the dilute bulk's. A state whose carrier was spread out was also relaxed from the structure and moments of one in which it's trapped.", "eV": {"r²SCAN+rVV10": -0.59, "HSE06-D3(BJ)": -0.84, "rev-vdW-DF2": -0.42, "RPBE": -0.46}, "agreement": "The slab's 3 methods with dispersion agree on the sign, and span 0.42 eV, or 71% of r²SCAN+rVV10's value. RPBE, without dispersion, has the same sign as r²SCAN+rVV10."}, {"quantity": "segregation energy to the second atomic layer", "definition": "As for the value before, at this site.", "eV": {"r²SCAN+rVV10": -0.09, "HSE06-D3(BJ)": -0.28, "rev-vdW-DF2": 0.06, "RPBE": 0.11}, "agreement": "The slab's 3 methods with dispersion disagree on the sign, and span 0.34 eV. RPBE, without dispersion, has the opposite sign to r²SCAN+rVV10."}, {"quantity": "segregation energy to the third atomic layer", "definition": "As for the value before, at this site.", "eV": {"r²SCAN+rVV10": -0.05, "HSE06-D3(BJ)": -0.07, "rev-vdW-DF2": -0.02, "RPBE": 0.01}, "agreement": "The slab's 3 methods with dispersion agree on the sign, and span 0.05 eV."}, {"quantity": "segregation energy to the fourth atomic layer", "definition": "As for the value before, at this site.", "eV": {"r²SCAN+rVV10": -0.01, "HSE06-D3(BJ)": -0.02, "rev-vdW-DF2": 0.0, "RPBE": 0.0}, "agreement": "The slab's 3 methods with dispersion span 0.02 eV."}], "notes": ["HSE06-D3(BJ)'s values are less sure, since the program warned of the state “Zn in the third atomic layer”, the state “Zn in the fourth atomic layer” and the state “Zn in the sixth atomic layer” (gap may close)."], "states": {"about": "All of these are r²SCAN+rVV10's, unless a key names another method. An atom's number is its place in the cell, and a bonded neighbour is any atom within about 1.3 times the sum of the covalent radii, which at a saddle can be a mere contact. Atoms' moments are Hirshfeld's. A slab's gap and edges are those of the whole thin slab at its k-points, surface states and underside included, so they aren't the material's own. Those points omit Γ, so they can overstate even the slab's gap, and serve only to compare states. The dipole is the whole cell's, and is positive where its positive end is on top.", "each": [{"state": "Zn in the top atomic layer", "formula": "Al₅₃ZnAs₅₄H₁₂", "forms_relaxed_by_dft": 1, "bonded_neighbours_Å": {"Zn8": "As4 2.35, As20 2.40, As5 2.48"}, "bader_charges_e": {"Zn8": 0.54}, "moments_muB": {"cell": 1.0, "As5": 0.6}, "gap_eV": {"r²SCAN+rVV10": 0.73, "HSE06-D3(BJ)": 1.13}, "band_edges_from_the_vacuum_eV": {"r²SCAN+rVV10": {"highest_filled": -5.67, "lowest_empty": -4.94}, "HSE06-D3(BJ)": {"highest_filled": -5.84, "lowest_empty": -4.7}}, "dipole_e_Å": 0.06, "positions_Å": "As4 1.90 3.92 23.63; As5 5.96 4.33 23.24; Zn8 3.69 5.26 22.89; As20 4.02 7.02 21.29"}, {"state": "Zn in the second atomic layer", "formula": "Al₅₃ZnAs₅₄H₁₂", "forms_relaxed_by_dft": 1, "bonded_neighbours_Å": {"Zn16": "As14 2.43, As13 2.43, As4 2.47, As28 2.49"}, "bader_charges_e": {"Zn16": 0.58}, "moments_muB": {"cell": 1.0, "As4": 0.55}, "gap_eV": {"r²SCAN+rVV10": 0.45, "HSE06-D3(BJ)": 0.8}, "band_edges_from_the_vacuum_eV": {"r²SCAN+rVV10": {"highest_filled": -5.55, "lowest_empty": -5.1}, "HSE06-D3(BJ)": {"highest_filled": -5.69, "lowest_empty": -4.89}}, "dipole_e_Å": 0.15, "positions_Å": "As4 2.00 4.30 23.26; As13 0.00 1.35 21.32; As14 4.00 1.36 21.32; Zn16 2.00 2.74 21.34; As28 2.00 4.18 19.32"}, {"state": "Zn in the third atomic layer", "formula": "Al₅₃ZnAs₅₄H₁₂", "forms_relaxed_by_dft": 2, "bonded_neighbours_Å": {"Zn32": "As44 2.45, As20 2.46, As29 2.46, As28 2.46"}, "bader_charges_e": {"Zn32": 0.58}, "moments_muB": {"cell": 0.94}, "gap_eV": {"r²SCAN+rVV10": 0.05, "HSE06-D3(BJ)": 0.14}, "band_edges_from_the_vacuum_eV": {"HSE06-D3(BJ)": {"highest_filled": -5.87, "lowest_empty": -5.73}}, "dipole_e_Å": -0.03, "positions_Å": "As20 4.01 7.08 21.28; As28 2.01 4.19 19.32; As29 6.01 4.18 19.32; Zn32 4.01 5.61 19.32; As44 4.01 7.01 17.30"}, {"state": "Zn in the fourth atomic layer", "formula": "Al₅₃ZnAs₅₄H₁₂", "forms_relaxed_by_dft": 2, "bonded_neighbours_Å": {"Zn40": "As28 2.43, As38 2.45, As37 2.45, As52 2.46"}, "bader_charges_e": {"Zn40": 0.59}, "moments_muB": {"cell": 0.87}, "gap_eV": {"r²SCAN+rVV10": 0.04, "HSE06-D3(BJ)": 0.12}, "band_edges_from_the_vacuum_eV": {"HSE06-D3(BJ)": {"highest_filled": -5.84, "lowest_empty": -5.72}}, "dipole_e_Å": 0.02, "positions_Å": "As28 2.00 4.18 19.33; As37 0.01 1.37 17.28; As38 4.00 1.37 17.28; Zn40 2.00 2.79 17.34; As52 2.00 4.17 15.30"}, {"state": "Zn in the sixth atomic layer", "formula": "Al₅₃ZnAs₅₄H₁₂", "forms_relaxed_by_dft": 2, "bonded_neighbours_Å": {"Zn64": "As52 2.44, As62 2.45, As61 2.45, As76 2.45"}, "bader_charges_e": {"Zn64": 0.59}, "moments_muB": {"cell": 0.87}, "gap_eV": {"r²SCAN+rVV10": 0.04, "HSE06-D3(BJ)": 0.11}, "band_edges_from_the_vacuum_eV": {"HSE06-D3(BJ)": {"highest_filled": -5.8, "lowest_empty": -5.69}}, "dipole_e_Å": 0.11, "positions_Å": "As52 2.00 4.18 15.29; As61 0.01 1.35 13.30; As62 4.00 1.35 13.30; Zn64 2.00 2.78 13.30; As76 2.00 4.16 11.27"}]}, "notes_on_the_results": {"doubts": ["In the deep reference the dopant's carrier is spread out, while with the dopant in some shallower sites it's trapped on one other atom. Those values include that trapping, which a hybrid tends to favour."]}, "run_times": ["r²SCAN+rVV10 relaxation in our DFT code, with the learned potential PET-MAD choosing the steps, 8 runs (120 atoms): 405 to 1,578 s each on 16 vCPUs (AMD EPYC, AMD EPYC 9755, Intel Xeon, Intel Xeon 6975P-C).", "r²SCAN+rVV10 single point in our DFT code, with a search for lower electronic states, 8 runs (120 atoms): 221 to 669 s each on 16 vCPUs (AMD EPYC, Intel Xeon).", "rev-vdW-DF2 single point in our DFT code, with a search for lower electronic states, 5 runs (120 atoms): 155 to 568 s each on 16 vCPUs (AMD EPYC, Intel Xeon).", "RPBE single point in our DFT code, with a search for lower electronic states, 5 runs (120 atoms): 145 to 566 s each on 16 vCPUs (AMD EPYC, Intel Xeon).", "HSE06-D3(BJ) single point in our DFT code, with a search for lower electronic states, 5 runs (120 atoms): 719 to 1,414 s each on 32 vCPUs (AMD EPYC, AMD EPYC 9755, Intel Xeon)."]}